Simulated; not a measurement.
{"formula": "V4Rh4Pt5", "space_group": "I4/m", "property": "electric field gradients and quadrupole couplings", "method": {"name": "r²SCAN", "program": "dft", "known_error": "These runs use the DFT code's usual PAW data, as the ground state did."}, "notes": ["The gradients are for atoms at rest. Vzz is the tensor's principal value of largest size. A coupling is the size of eQVzz/h, for the isotope's tabulated quadrupole moment Q (Stone, IAEA, INDC(NDS)-0833, 2021). A site's number counts its element's sites in the structure's order.", "Spin–orbit coupling is left out, which can move the gradients at and beside Pt. In our tests it moved some heavy elements' by next to nothing, and Bi's in Bi₂Se₃ by over half.", "The gradients are those of the magnetic state, whose order, uneven filling of the orbitals or slight distortion can give a site a gradient or an asymmetry that the structure's symmetry forbids. Where it makes a site's atoms differ, the largest is given. An NQR line leaves out the hyperfine field of that order, which would split it.", "The remaining notes are on the crystal's structure and ground state.", "r²SCAN can give a metal moments that are too large, or that the real one lacks, and can choose the wrong order."], "caution": "Some of these results are doubtful; see the notes after them.", "values": {"sites": {"V": {"Vzz_1e21_V_per_m2": 0.56, "asymmetry": 0.18, "isotope": "51V", "quadrupole_coupling_size_MHz": 0.706, "highest_NQR_line_MHz": 0.151}, "Rh": {"Vzz_1e21_V_per_m2": 3.17, "asymmetry": 0.88}, "Pt1": {"Vzz_1e21_V_per_m2": -6.67, "asymmetry": 0.0, "Vzz_axis": "along c"}, "Pt2": {"Vzz_1e21_V_per_m2": -7.41, "asymmetry": 0.59, "Vzz_axis": "at right angles to c"}}}, "structure": {"cell": {"a": 9.783, "c": 3.85}, "sites": [["V", "8h", 0.1453, 0.2406, 0], ["Rh", "8h", 0.0877, 0.6217, 0], ["Pt", "2a", 0, 0, 0], ["Pt", "8h", 0.306, 0.4514, 0]], "relaxed_in": "r²SCAN", "starting_structure": "a calculated one from the Alexandria database"}, "ground_state": {"method": "r²SCAN", "program": "dft", "energy_above_hull_meV_per_atom": 70, "magnetic_order": "antiferromagnetic", "kind_of_order_is_decided_in_this_method": false}, "notes_on_the_results": {"notes": ["By Löwdin's projections in the DFT code, Pt1's d orbitals hold 8.93 electrons, and dxy + dx²−y² − (dxz + dyz)/2 − dz² is 0.00, with z along the axis of Vzz; Pt2's d orbitals hold 8.89 electrons, and dxy + dx²−y² − (dxz + dyz)/2 − dz² is 0.00, with z along the axis of Vzz. These counts move charge from anions to cations, so they compare only between sites with like neighbours, and to about 0.03 electron. A positive imbalance makes Vzz more positive, but uneven p orbitals, which aren't counted, often outweigh it.", "The gradient at Pt1 and Pt2 is what is left of large parts that cancel.", "At V and Rh, a coarser mesh of k-points may change the gradient by up to a quarter, or by 0.04 × 10²¹ V/m² where it is small.", "We haven't compared a gradient at Pt1 and Pt2 with measurement, so the known error doesn't cover it.", "Where the asymmetry is near 1, Vzz's sign and axis say little.", "The remaining notes are on the crystal's structure and ground state.", "The magnetic order is undecided, since the lowest states are too close to rank with confidence."]}, "run_times": {"this_property": ["r²SCAN single point with electric field gradients (13 atoms, 1,029 k-points, spin-polarised): 80 s on 16 vCPUs (Intel Xeon).", "r²SCAN single point with electric field gradients on a coarser k-mesh as a check (13 atoms, 648 k-points, spin-polarised): 4.9 min on 16 vCPUs (Intel Xeon).", "r²SCAN single point (13 atoms, 768 k-points, spin-polarised): 2.8 min on 16 vCPUs (Intel Xeon).", "Together these used 2.4 vCPU-hours."]}}